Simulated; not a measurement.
{"formula": "Rb3AgMn2Br9", "space_group": "P-3m1", "property": "magnetocrystalline anisotropy and orbital moments", "method": {"name": "r²SCAN with spin–orbit coupling, by second variation with a local stand-in for r²SCAN's exchange–correlation kernel in the spins' response", "program": "dft", "known_error": "On 20 ferromagnetic metals in our tests, given their measured structures and orders, it had the measured easy direction for 15 and the anisotropy constant within a factor of two for 10, but another order can reverse its sign."}, "notes": ["The finest k-mesh has 800 points, with 241 empty bands and a smearing of 0.1 eV.", "An element's sites are numbered as they come in the structure.", "The remaining notes are on the crystal's structure and ground state.", "r²SCAN+U+rVV10 can choose the wrong magnetic order, or give one to a crystal that really has none."], "caution": "The crystal's structure or ground state is in some doubt; see the notes after the results.", "structure": {"cell": {"a": 7.515, "c": 9.222}, "sites": [["Rb", "1a", 0, 0, 0], ["Rb", "2d", "1/3", "2/3", 0.3386], ["Ag", "1b", 0, 0, 0.5], ["Mn", "2d", "1/3", "2/3", 0.8323], ["Br", "3e", 0.5, 0, 0], ["Br", "6i", 0.1698, 0.8302, 0.6726]], "relaxed_in": "r²SCAN+U+rVV10 (U = 1.7 eV on Mn)", "starting_structure": "a calculated one from the Alexandria database"}, "values": {"anisotropy_constant_MJ_per_m3": null}, "ground_state": {"method": "r²SCAN+U+rVV10", "program": "dft", "energy_above_hull_meV_per_atom": 18, "magnetic_order": "ferromagnetic"}, "notes_on_the_results": {"notes": ["None of the figures below is given as a value, since it is an oxide or a halide that comes out as a metal, which is often false and then spoils the anisotropy.", "Spin–orbit coupling is added to the collinear state by second variation. In r²SCAN the spin moments within atomic spheres are Ag −0.11, Mn 4.28 μB. This calculation leaves out the U, so its moments and gap differ from the ground state's. The net spin moment gives μ₀M = 0.23 T.", "The easy axis comes out as c. Spins at right angles to it, along a, cost 0.0005 meV per magnetic atom more, so K = 0.0003 MJ/m³, to within about 0.0052 from the k-points and their smearing.", "Orbital moments within atomic spheres, in second variation, with the spins along c and then along a, and positive where parallel to the atom's spin: Ag 0.014 and 0.015; Mn 0.012 and 0.012; Br1 −0.002 and −0.002; Br2 0.003 and 0.003 μB.", "The remaining notes are on the crystal's structure and ground state.", "The Mn ions lie on a symmetry axis and, by a rough count from the net moment, may have their d level partly filled, and no run started from a Jahn–Teller distortion that alternates from ion to ion. So r²SCAN+U+rVV10 could have missed a gap that needs such a distortion, or an order of the orbitals or charges.", "The ground state's Fermi level lies about 0.6 eV below a gap of about 1.8 eV, with 1 hole between them for every 15 atoms.", "The crystal comes out as a metal with its U, which suits insulators: a U favours moments, and an order of charges or orbitals that would open a gap can be missed."]}, "run_times": {"this_property": ["r²SCAN single point with force-theorem magnetic anisotropy, 2 runs (15 atoms, 100 k-points, spin-polarised): 1.7 min and 7.4 min (800-point k-mesh for the non-self-consistent bands) on 16 vCPUs (Intel Xeon).", "pymatgen, Ewald sums of magnetic dipoles: 2 s on 4 vCPUs (AMD EPYC).", "Together these used 2.4 vCPU-hours."]}}